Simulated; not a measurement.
{"material": "amorphous SiO₂", "defect": "I in place of O", "method": "These results are calculated by density functional theory, in the hybrid HSE06 unless a key names another functional. The film is modelled by 6 periodic cells, with no surface, which were chosen from 12 for a low energy, a wide gap and few dangling bonds. First the learned potential PET-MAD-S 1.6 quenched them from the melt at about 80 K/ps, with springs to keep hot anions from pairing. r²SCAN then aged each by keeping whichever of over 100 local disturbances lowered it, and r²SCAN+rVV10 relaxed it to zero stress. Plain r²SCAN then relaxed its atoms once more. Each site is a random O atom of a cell. The film only relaxes about the defect, and isn't melted or annealed with it, so an impurity that was there during growth may be bonded otherwise. Our plane-wave PAW DFT code relaxed each charge at fixed volume and spin, first in r²SCAN (500 eV) from distorted starts and from the neighbouring charges' structures, and then in HSE06 (450 eV) from the best of those, at the k-point (¼, ¼, ¼), with Γ too for the band edges. Spin–orbit coupling and zero-point motion are left out. Charged cells have Kumagai and Oba's correction, and vertical levels that of Gake et al., both in our own code, with the film's dielectric constants from perturbation theory in r²SCAN, at Γ in one to three of its cells. A carrier that is trapped away from the defect gets a point charge of its own, even in a neutral cell. Where such a neutral has one pair and no spin, the defect's point charge is shifted by the dipole of the ions' moves. With a distant carrier the correction is rough, and can be off by more than the error stated below.", "known_error": "In our tests, mostly on vacancies, H and main-group guests in oxides and nitrides, a site's thermodynamic level in HSE06 moved by 0.05 eV in VASP at the same structures (root mean square), by 0.2 in a cell four times as large, and by 0.2 with 60% more starts, which moved a mean of six sites by 0.1. Most hardly moved, and a few by 1 eV or more. Those starts moved HSE06's vertical levels by 0.4 eV, and formation energies in both HSE06 and r²SCAN by 0.2, apart from two sites in Si₃N₄. Where we compared them, HSE06's gaps of such cells lay from about 1.5 eV under measured ones (SiO₂ and AlN) to about 1 over (Nb₂O₅), so whether a level near an edge is in a real film's gap isn't settled.", "check_against_measurements": "In HSE06, eleven vertical levels in amorphous oxides were 0.9 eV from measured absorption, photoemission and detrapping energies (root mean square), which misses our bar of 0.6, though an absorption also has the attraction that these leave out. The error in a change was 1.2 eV, against 2.1 for predicting none. HSE06's thermodynamic levels in two silicate glasses failed against redox potentials in melts: under 80% of pairs were in order, and changes were worse than predicting none. A melt compensates each charge and these cells don't, and the errors follow the defect's charge, by about 1 eV for each unit.", "warnings": ["Some of these results are doubtful; see the notes after them."], "definitions": "A level is the Fermi level at which two relaxed charges are equal in energy, whatever barrier lies between them. A vertical level keeps the atoms of its first charge, and has no attraction between electron and hole. Each method's edges are its own highest filled and lowest empty levels of the same cell with nothing added. They can be tail states, and they and the film's own traps can lie on the miscoordinated atoms that a fast quench leaves. U is the level at which a charge gains an electron less that at which it loses one. It is given only at sites where every carrier is on or beside the defect, so its mean needn't be the difference of the mean levels. A carrier counts as spread if under about half of it lies in a sphere of 15 atoms' volume. So small a cell can't hold a shallow, hydrogen-like state. A state with no unpaired electron is spin-restricted. Each method has its own state of each charge, which is the lowest that it found before any correction, except that one with a spread carrier has to be 0.7 eV lower to count, and one with a carrier trapped elsewhere 0.5 eV. Charges that weren't tried can be lower, as the film itself can trap further carriers. A bond is any contact within 0.45 Å of the covalent radii's sum that no third atom bridges at over 80°. But two cations, or two anions, that have two N or O neighbours in common count as bonded only if they share a filled orbital near the gap. Formation energies have the Fermi level at the method's own valence edge, and exchange atoms with solid I₂ and O₂ molecules. They leave out what the glass itself gained, where undoing the defect shows a gain. An atom's spin or share is that in its Voronoi cell. Where a state lists contacts between the film's cations, two that have an N or O neighbour in common appear only if they share a filled orbital near the gap. A real bond can be missing from that list.", "charges_tried": ["+1", "0", "−1"], "site": "5 of 6", "place_angstrom": [6.49, 4.88, 4.53], "bonds_of_the_O_that_was_there_in_r2scan": "Si at 1.60, Si at 1.61 Å", "the_host_cells_atoms_by_number_of_bonds_in_r2scan": {"O": {"2": 72}, "Si": {"4": 36}}, "structure_before_relaxing_made_from_the_r2scan_host": {"lattice_angstrom": [[11.877, -0.06, -0.297], [-0.068, 11.385, -0.465], [-0.317, -0.476, 11.243]], "positions_angstrom": {"O1": [5.76, 6.25, 10.24], "O2": [6.48, -0.36, 7.38], "O3": [9.84, 4.15, 0.96], "O4": [4.8, 6.81, 7.69], "O5": [5.25, 3.54, -0.12], "O6": [11.4, 9.49, 7.95], "O7": [1.22, 1.02, 10.57], "O8": [0.94, 4.47, 8.99], "O9": [3.06, 2.71, 9.34], "O10": [4.76, 6.53, 3.7], "O11": [6.75, 5.13, 1.15], "O12": [8.39, 1.08, 6.36], "O13": [3.46, 5.29, 9.33], "O14": [11.2, 0.19, 5.59], "O15": [4.84, 10.05, 8.8], "O16": [8.43, 9.53, -0.23], "O17": [0.31, 7.93, 6.27], "O18": [10.52, 5.15, 7.31], "O19": [1.69, 4.62, 3.09], "O20": [1.73, 10.85, 5.32], "O21": [11.64, 9.66, 3.37], "O22": [7.74, 4.56, 10.16], "O23": [7.79, 10.16, 4.8], "O24": [3.38, 1.71, 6.04], "O25": [1.14, 8.69, 1.66], "O26": [3.09, -0.08, 7.99], "O27": [7.16, 10.96, 9.42], "O28": [11.54, 10.78, 1.01], "O29": [11.13, 3.67, 3.34], "O30": [5.88, 9.14, 3.41], "O31": [1.48, 3.14, 5.09], "O32": [8.21, 7.13, 0.59], "O33": [2.55, 6.49, 1.58], "O34": [5.38, 1.32, 9.15], "O35": [4.0, 4.14, 4.92], "O36": [0.9, 0.68, 3.74], "O37": [10.39, 8.42, 1.27], "O38": [9.08, 2.22, 2.79], "O39": [0.43, 2.06, 1.6], "O40": [10.5, 5.2, 9.89], "O41": [5.85, 4.47, 8.34], "O42": [8.43, 3.48, 5.41], "O43": [0.14, 6.98, 8.76], "O44": [8.76, 6.06, 5.4], "O45": [2.18, 11.55, 1.0], "O46": [9.72, 10.61, 9.69], "O47": [0.37, 5.49, 5.24], "O48": [2.37, 10.06, 9.78], "O49": [11.27, 2.87, 10.47], "O50": [2.61, 6.65, 6.09], "O51": [4.87, 4.12, 2.52], "O52": [2.78, 4.05, 7.15], "O53": [8.74, 4.79, 3.16], "O54": [9.83, 7.63, 7.18], "O55": [2.08, 3.88, 0.6], "O56": [8.58, 0.67, 0.89], "O57": [3.46, 8.61, 2.96], "O58": [8.94, 10.24, 7.17], "O59": [8.21, 9.15, 2.38], "O60": [2.93, 8.65, 7.65], "O61": [7.23, 0.16, 3.11], "O62": [4.5, 8.36, 5.51], "O63": [12.04, 5.45, 0.88], "O64": [10.86, 0.6, 8.24], "O65": [10.53, 2.55, 6.63], "O66": [8.22, 3.13, 7.99], "O67": [8.02, 5.79, 7.86], "O68": [1.38, 7.4, 3.87], "O69": [1.12, 1.52, 7.31], "O70": [4.06, 1.26, -0.15], "O71": [6.72, 2.42, 1.75], "Si72": [2.38, 0.64, 6.76], "Si73": [1.17, 6.89, 5.38], "Si74": [8.08, 4.83, 4.62], "Si75": [5.0, 4.93, 3.92], "Si76": [8.91, 2.57, 6.63], "Si77": [0.38, 11.02, 4.43], "Si78": [1.68, 5.13, 1.58], "Si79": [2.34, -0.01, 11.17], "Si80": [4.96, 5.73, 8.9], "Si81": [11.41, 1.22, 6.86], "Si82": [0.97, 2.71, 0.21], "Si83": [2.16, 7.78, 2.51], "Si84": [0.64, 4.23, 4.26], "Si85": [2.52, 4.12, 8.73], "Si86": [3.27, 9.99, 8.44], "Si87": [7.87, 1.35, 2.16], "Si88": [11.62, 9.34, 1.76], "Si89": [11.41, 7.98, 7.39], "Si90": [5.91, 3.77, 1.33], "Si91": [10.19, 10.55, 8.15], "Si92": [8.62, 11.03, -0.79], "Si93": [7.47, 4.44, 8.57], "Si94": [5.99, -0.18, 8.91], "Si95": [4.7, 8.15, 3.91], "Si96": [9.28, 6.15, 6.92], "Si97": [3.75, 7.59, 6.74], "Si98": [-0.37, 5.43, 8.9], "Si99": [9.73, 3.69, 2.53], "Si100": [0.83, 0.6, 2.14], "Si101": [4.27, 1.99, 10.14], "Si102": [7.25, 6.03, -0.09], "Si103": [7.87, 10.96, 6.2], "Si104": [8.8, 8.56, 1.0], "Si105": [10.65, 4.21, 11.17], "Si106": [7.23, 10.04, 3.3], "Si107": [2.95, 3.27, 5.77], "I108": [6.49, 4.88, 4.53]}}, "gap_in_hse06_ev": 7.45, "gap_in_r2scan_ev": 6.3, "levels": [{"charges": "+1/0", "above_valence_edge_in_hse06_ev": null, "below_conduction_edge_in_hse06_ev": null, "notes_on_hse06": ["Here there is no value, as our model of point charges can't reliably place the carriers of charge 0."]}, {"charges": "0/−1", "above_valence_edge_in_hse06_ev": null, "below_conduction_edge_in_hse06_ev": null, "notes_on_hse06": ["Here there is no value, as our model of point charges can't reliably place the carriers of charge 0."]}, {"charges": "+1/−1", "above_valence_edge_in_hse06_ev": 4.3, "below_conduction_edge_in_hse06_ev": 3.15, "above_valence_edge_in_r2scan_ev": 3.43, "notes_on_hse06": ["Here a carrier lies mainly on the film's atoms beyond the defect's first neighbours at charge −1, in a trap that the film has anyway or that the defect made."]}], "vertical_levels": [{"from_charge": "+1", "to_charge": "0", "above_valence_edge_in_hse06_ev": 7.18, "below_conduction_edge_in_hse06_ev": 0.27}], "states_in_hse06": [{"charge": "+1", "unpaired_electrons": 0, "lowest_of_the_charges_tried_at_fermi_levels": "unknown, as one charge has no reliable energy", "formation_energy_in_r2scan_ev": 3.69, "correction_included_in_hse06_ev": 0.66, "bonds_of_the_added_I": "Si at 2.47, Si at 2.48 Å", "unpaired_electrons_tried_in_either_method": [0], "starts": {"HSE06": 1, "r²SCAN": 8}, "largest_force_ev_per_angstrom": 0.018, "relaxed_positions_of_atoms_that_moved_over_0.15_angstrom": {"O2": [6.61, -0.23, 7.37], "O10": [4.93, 6.44, 3.72], "O12": [8.57, 1.22, 6.4], "O19": [1.53, 4.56, 3.06], "O23": [7.87, 10.33, 4.8], "O24": [3.31, 1.73, 5.83], "O26": [3.34, -0.14, 7.79], "O29": [11.0, 3.69, 3.26], "O31": [1.18, 3.11, 5.14], "O35": [3.49, 4.22, 4.69], "O38": [8.88, 2.32, 2.76], "O42": [9.19, 3.58, 5.44], "O48": [2.44, 10.16, 9.66], "O51": [4.67, 4.13, 2.35], "O64": [11.06, 0.52, 8.34], "O65": [10.8, 2.55, 6.98], "O66": [8.3, 3.28, 7.95], "O69": [1.31, 1.42, 7.37], "O71": [6.55, 2.39, 1.71], "Si72": [2.49, 0.58, 6.65], "Si74": [8.49, 4.81, 4.72], "Si75": [4.6, 4.88, 3.76], "Si76": [9.21, 2.65, 6.76], "Si81": [11.6, 1.16, 6.98], "Si84": [0.48, 4.24, 4.23], "Si103": [8.0, 11.09, 6.2], "Si107": [2.68, 3.23, 5.7], "I108": [6.29, 3.76, 5.18]}}, {"charge": "0", "unpaired_electrons": 1, "carriers": "some trapped elsewhere in the film", "lowest_of_the_charges_tried_at_fermi_levels": "unknown, as one charge has no reliable energy", "bonds_of_the_added_I": "none", "shortest_new_or_shortened_unbridged_contacts_between_the_films_cations": ["Si74–Si75 at 2.43 Å"], "atoms_with_most_spin": [{"atom": "I108", "spin": 0.81}], "trapped_pairs": [{"what": "a pair of electrons", "mainly_on": [{"atom": "Si74", "share": 0.24, "from_the_added_atom_angstrom": 5.1, "bonds": "O at 1.62, O at 1.62, O at 1.63, Si at 2.43 Å"}, {"atom": "Si75", "share": 0.22, "from_the_added_atom_angstrom": 4.2, "bonds": "O at 1.63, O at 1.64, O at 1.65, Si at 2.43 Å"}, {"atom": "O10", "share": 0.11, "from_the_added_atom_angstrom": 5.7, "bonds": "Si at 1.63, Si at 1.64 Å"}]}], "other_minima": [{"uncorrected_energy_over_this_in_hse06_ev": 0.84, "unpaired_electrons": 1}, {"uncorrected_energy_over_this_in_hse06_ev": 1.33, "unpaired_electrons": 1}], "unpaired_electrons_tried_in_either_method": [1], "starts": {"HSE06": 3, "r²SCAN": 14}, "largest_force_ev_per_angstrom": 0.029, "relaxed_positions_of_atoms_that_moved_over_0.15_angstrom": {"O2": [6.36, -0.5, 7.47], "O6": [11.32, 9.46, 7.82], "O10": [5.16, 6.44, 3.86], "O12": [8.21, 1.03, 6.58], "O15": [4.71, 10.09, 8.89], "O24": [3.34, 1.79, 6.22], "O25": [1.29, 8.73, 1.67], "O26": [2.92, 0.0, 8.08], "O27": [7.09, 10.83, 9.49], "O30": [6.05, 9.02, 3.31], "O31": [1.63, 3.23, 5.06], "O35": [4.27, 4.14, 5.09], "O37": [10.52, 8.33, 1.26], "O42": [7.97, 3.25, 5.36], "O44": [8.47, 5.8, 5.49], "O51": [5.06, 4.04, 2.67], "O53": [8.59, 4.65, 3.24], "O54": [9.86, 7.55, 6.85], "O56": [8.7, 0.73, 0.8], "O57": [3.65, 8.4, 2.95], "O58": [8.82, 10.13, 7.18], "O59": [8.44, 9.1, 2.49], "O60": [2.94, 8.74, 7.54], "O61": [7.41, 0.08, 3.0], "O62": [4.66, 8.37, 5.5], "O64": [10.71, 0.58, 8.13], "O65": [10.31, 2.52, 6.47], "O67": [8.09, 5.92, 8.02], "O69": [0.94, 1.61, 7.26], "Si72": [2.25, 0.74, 6.83], "Si74": [7.72, 4.66, 4.6], "Si75": [5.36, 4.83, 4.07], "Si76": [8.69, 2.54, 6.61], "Si81": [11.24, 1.23, 6.76], "Si87": [8.01, 1.33, 2.11], "Si89": [11.38, 7.96, 7.24], "Si95": [4.91, 8.06, 3.92], "Si103": [7.73, 10.88, 6.26], "Si107": [3.05, 3.36, 5.84], "I108": [4.57, 0.7, 3.95]}}, {"charge": "−1", "unpaired_electrons": 0, "carriers": "some trapped elsewhere in the film", "lowest_of_the_charges_tried_at_fermi_levels": "unknown, as one charge has no reliable energy", "formation_energy_in_r2scan_ev": 10.55, "correction_included_in_hse06_ev": 0.52, "bonds_of_the_added_I": "Si at 2.62 Å", "shortest_new_or_shortened_unbridged_contacts_between_the_films_cations": ["Si74–Si75 at 2.43 Å"], "trapped_pairs": [{"what": "a pair of electrons", "mainly_on": [{"atom": "Si74", "share": 0.17, "from_the_added_atom_angstrom": 5.5, "bonds": "O at 1.62, O at 1.62, O at 1.63, Si at 2.43 Å"}, {"atom": "Si75", "share": 0.14, "from_the_added_atom_angstrom": 4.8, "bonds": "O at 1.62, O at 1.63, O at 1.64, Si at 2.43 Å"}]}], "unpaired_electrons_tried_in_either_method": [0, 2], "starts": {"HSE06": 1, "r²SCAN": 32}, "largest_force_ev_per_angstrom": 0.015, "relaxed_positions_of_atoms_that_moved_over_0.15_angstrom": {"O2": [6.34, -0.5, 7.46], "O3": [9.88, 4.44, 1.02], "O4": [4.83, 6.94, 7.79], "O6": [11.31, 9.47, 7.77], "O10": [5.02, 6.31, 3.93], "O12": [8.19, 1.04, 6.64], "O15": [4.71, 10.09, 8.91], "O17": [0.42, 7.98, 6.17], "O23": [7.63, 10.22, 4.79], "O26": [2.9, -0.03, 8.09], "O29": [11.2, 3.9, 3.36], "O30": [6.22, 8.67, 3.43], "O31": [1.66, 3.19, 5.01], "O35": [4.32, 3.97, 5.08], "O38": [9.41, 2.29, 2.63], "O42": [8.01, 3.22, 5.31], "O43": [0.08, 7.0, 8.62], "O44": [8.43, 5.77, 5.52], "O47": [0.52, 5.5, 5.3], "O51": [5.1, 3.94, 2.66], "O53": [8.63, 4.71, 3.23], "O54": [9.87, 7.55, 6.8], "O56": [8.77, 0.72, 0.76], "O57": [3.7, 8.34, 2.95], "O58": [8.81, 10.13, 7.12], "O59": [8.21, 9.32, 2.31], "O61": [7.79, 0.28, 3.17], "O64": [10.72, 0.59, 8.09], "O65": [10.32, 2.52, 6.44], "O66": [8.2, 3.31, 7.92], "O67": [8.11, 5.97, 8.04], "O69": [0.96, 1.58, 7.21], "O71": [7.02, 2.46, 1.66], "Si74": [7.73, 4.64, 4.58], "Si75": [5.36, 4.73, 4.06], "Si76": [8.69, 2.54, 6.58], "Si81": [11.25, 1.23, 6.72], "Si83": [2.3, 7.72, 2.48], "Si87": [8.18, 1.38, 2.1], "Si89": [11.38, 7.97, 7.19], "Si90": [6.04, 3.7, 1.37], "Si91": [10.1, 10.52, 8.01], "Si95": [4.93, 7.94, 3.94], "Si99": [9.8, 3.84, 2.55], "Si103": [7.69, 10.88, 6.22], "Si106": [7.1, 10.14, 3.24], "I108": [4.89, 0.02, 3.5]}}], "notes_on_the_results": {"warnings": ["HSE06 often shares a hole between two O in silica, as at five of our six sites of Al there, where spin resonance finds it on one."]}}